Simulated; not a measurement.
{"material": "amorphous SiO₂/largely crystalline HfO₂ with an oxide layer of 75% Sm and 25% Ga", "family": "dipole layers between amorphous silica and largely crystalline hafnia", "design": {"dopant": "Sm", "codopant": "Ga", "share": 25}, "added_cations_1e14_per_cm2": {"Ga": 1.81, "Sm": 5.44}, "method": "Learned potentials made this structure. NEP89 quenched the two films, and PET-MAD relaxed them, and then, with every mass set to 25 u, melted the middle of the stack at 5000 K, held it at 3200 K for 4.5 ps, cooled it to 1400 K in 9 ps and then to 100 K, and relaxed it. r²SCAN in our DFT code at 500 eV (PAW, Γ point, dipole correction) then relaxed it for up to 12 steps, towards 0.12 eV/Å. Atoms tagged 0 stayed where the potentials put them, and those tagged 2 moved as one body. The undoped stacks' and crystalline oxides' values were calculated beforehand in our DFT code, with the same PAW files. A threshold shift is the vacuum step of a blank, which is the same stack with a layer of HfO₂, less this stack's. The learned potential is poor for open 4f shells, so it melted Y in place of Sm, and only the DFT relaxation tells the two apart. There Sm is trivalent, with its 4f electrons held in the core, so their levels are left out of the gap.", "check_against_measurements": "This method missed its check: for six elements, differences between mean shifts were 0.32 V off, where 0.25 was allowed and predicting no change gives 0.44. That supports a large change's direction, and not its size. The other quantities are unchecked. No measured shift was compared for Ga. No measured shift was compared for Sm.", "limits": "There is no silicon channel, gate metal or fixed charge, and the layer was put at the interface by hand. The potentials have no explicit long-range electrostatics. PET-MAD's energies favour large dipoles more than r²SCAN's do, so it probably exaggerates differences between layers. The slab's free faces can set its gap. The melt's height is fixed by an assumed volume for each oxide, which the added thickness mostly repeats.", "note": "This is one small glass. Its step scatters from glass to glass by 0.6 to 1.2 V, depending on the layer, so only the mean of many is a prediction. A state's shares are as our DFT code divides it among the atoms, and another division would give other shares.", "caution": "Some of these results are doubtful; see the notes after them.", "zero_of_the_shifts": "The blank only adds HfO₂ to HfO₂, which should shift nothing, yet its vacuum step lies 0.26 ± 0.05 V from that of the stack with no layer, for an unknown cause. So the zero of these shifts is unsure by about that much, and those from the blank were mostly more negative than the measured ones.", "threshold_shift_of_all_cells_V": {"mean": -0.354, "standard_error": 0.072, "cells": 126, "mean_from_the_stack_with_no_layer": -0.102}, "r2SCAN": {"vacuum_step_hafnia_less_silica_eV": -1.092, "slab_gap_eV": 4.242, "highest_filled_state_shares": {"Si": 0.0, "O": 0.96, "Hf": 0.03, "Sm": 0.01, "Ga": 0.0}, "lowest_empty_state_shares": {"Si": 0.06, "O": 0.61, "Hf": 0.09, "Sm": 0.13, "Ga": 0.1}, "threshold_shift_V": -0.301, "largest_force_left_eV_per_angstrom": 0.105, "dopants": {"Ga": {"effective_coordination_number": 3.86, "oxygen_bond_angstrom": 1.858, "share_of_its_oxygens_on_Si": 0.14, "share_of_its_oxygens_on_Hf": 0.57}, "Sm": {"effective_coordination_number": 5.69, "oxygen_bond_angstrom": 2.352, "share_of_its_oxygens_on_Si": 0.27, "share_of_its_oxygens_on_Hf": 0.73}}, "Si_O_Si_bridges": 44, "oxygens_on_one_Si": 8, "O_O_bonds": 0}, "structure_from_the_learned_potentials": {"cell_angstrom": [10.5, 10.5, 29.0], "elements": "Si O O O O O O O O O Si Si O Si O O O O O Si O O Si Si Si O O Si O O O O O Si Si Si Si O O O Si O Si O O Si O Si O O O O O O O Si Si O O Si O Si Si O O Si O O O O O Si Hf Hf O Hf Hf O O O Hf O Hf O O O O O O O O O O O Hf Hf O O O O O O O O O O O Hf O O O Hf O Hf Hf O Hf O O Hf O Hf Hf O O Hf O O Hf O O Hf Hf O Hf O O O Hf O Hf O O Hf Sm O O O O Ga Sm O Sm O Sm O O O Ga Sm O Sm O O", "tags": "01001000000011111010000110011010001111010101011010101011001001100001111011121212221222222221112211222112122112121211121212221112211121211112122111111111111111111111", "positions_angstrom": [[1.001, 0.464, 6.29], [0.701, 9.688, 10.211], [0.733, 9.462, 5.663], [10.414, 1.648, 5.948], [2.495, 9.35, 12.03], [9.079, 9.995, 8.627], [3.467, 5.588, 7.502], [7.79, 6.24, 5.302], [2.524, 7.428, 5.677], [0.857, 7.606, 7.615], [3.625, 1.691, 6.754], [9.263, 5.832, 5.885], [7.83, 2.532, 14.848], [4.116, 9.414, 11.811], [7.209, 3.613, 12.289], [9.197, 5.413, 11.931], [4.819, 5.001, 11.045], [1.061, 4.887, 7.852], [10.318, 9.724, 12.629], [0.24, 6.236, 8.245], [2.949, 3.075, 7.24], [9.174, 3.035, 7.982], [0.988, 7.881, 6.012], [7.719, 5.008, 11.458], [0.213, 5.417, 11.3], [4.939, 6.402, 5.354], [7.831, 2.153, 5.924], [0.316, 2.298, 11.288], [0.175, 6.213, 9.878], [4.55, 7.909, 7.434], [4.872, 2.248, 9.999], [6.599, 3.22, 7.982], [0.977, 0.293, 7.896], [2.572, 4.368, 8.115], [7.955, 2.091, 11.77], [10.482, 0.146, 9.131], [0.681, 6.806, 13.926], [7.609, 9.025, 10.471], [10.41, 6.859, 5.292], [4.632, 7.808, 11.946], [3.802, 6.824, 6.469], [7.839, 2.262, 10.161], [9.294, 2.764, 6.358], [7.806, 4.75, 9.854], [5.089, 1.95, 6.086], [5.33, 6.551, 11.153], [2.929, 4.038, 9.642], [7.906, 3.385, 8.959], [0.717, 3.872, 11.158], [3.947, 0.714, 7.987], [1.397, 1.236, 11.961], [9.305, 6.053, 7.509], [10.456, 1.617, 9.865], [6.349, 5.993, 7.464], [9.492, 2.322, 12.21], [4.058, 3.533, 10.714], [7.565, 9.588, 8.958], [6.233, 4.165, 5.527], [9.728, 7.575, 14.039], [6.339, 5.727, 5.857], [6.504, 0.295, 8.732], [4.977, 0.731, 9.282], [1.082, 10.064, 11.746], [2.498, 0.951, 5.842], [7.126, 8.416, 7.939], [6.422, 2.822, 6.395], [9.533, 4.225, 5.632], [1.005, 6.302, 12.391], [5.561, 7.099, 9.689], [3.514, 3.036, 12.116], [4.483, 10.081, 10.352], [5.906, 7.376, 8.169], [1.695, 5.226, 19.48], [8.687, 3.674, 19.396], [7.77, 6.911, 16.256], [8.837, 6.988, 23.279], [5.6, 8.999, 19.597], [1.833, 8.243, 21.695], [3.599, 9.443, 20.049], [1.836, 0.268, 21.889], [3.586, 9.655, 22.178], [5.335, 8.243, 21.697], [8.887, 8.487, 15.821], [0.089, 5.839, 23.703], [3.586, 3.032, 23.65], [8.836, 5.516, 21.893], [0.086, 8.278, 23.651], [5.334, 2.992, 21.693], [7.082, 3.031, 23.649], [7.085, 8.281, 23.654], [3.587, 0.592, 23.703], [10.482, 7.55, 16.65], [4.98, 0.57, 18.455], [8.795, 5.72, 18.687], [3.586, 4.403, 22.178], [0.086, 9.653, 22.181], [5.195, 8.258, 17.821], [5.052, 9.5, 15.583], [0.086, 3.03, 23.648], [7.085, 0.591, 23.708], [1.836, 2.993, 21.693], [7.328, 9.805, 20.072], [2.986, 3.258, 15.626], [3.586, 5.841, 23.706], [3.11, 6.739, 19.478], [8.835, 8.243, 21.697], [5.338, 0.267, 21.889], [9.173, 1.864, 16.14], [7.394, 0.766, 12.428], [5.335, 5.517, 21.89], [1.333, 5.212, 17.555], [7.085, 9.654, 22.183], [10.474, 0.996, 17.65], [1.837, 6.988, 23.277], [4.469, 2.503, 19.157], [0.069, 4.168, 20.07], [9.214, 0.094, 18.978], [8.835, 0.267, 21.894], [7.3, 8.667, 14.254], [5.336, 1.738, 23.277], [0.458, 6.921, 19.697], [8.836, 1.739, 23.278], [5.335, 6.988, 23.279], [7.084, 5.842, 23.703], [3.895, 6.184, 16.42], [3.955, 9.897, 17.116], [8.736, 8.828, 18.083], [0.086, 0.591, 23.704], [1.837, 1.74, 23.277], [8.386, 10.492, 15.904], [0.139, 9.607, 20.024], [1.889, 8.384, 19.566], [7.084, 4.404, 22.178], [5.246, 2.154, 14.39], [0.087, 4.404, 22.178], [3.609, 4.275, 20.037], [6.892, 4.31, 20.037], [6.747, 7.237, 19.715], [8.782, 7.455, 19.575], [1.838, 5.518, 21.887], [1.751, 2.067, 16.723], [3.582, 8.282, 23.649], [8.835, 2.992, 21.695], [1.928, 6.886, 16.383], [5.761, 7.365, 15.599], [2.756, 0.586, 15.974], [4.619, 10.39, 12.989], [1.934, 7.656, 14.539], [9.031, 3.494, 17.343], [6.451, 3.492, 14.206], [3.297, 1.697, 13.724], [5.732, 4.964, 14.969], [6.485, 0.296, 14.403], [0.658, 5.584, 15.012], [9.554, 5.477, 16.611], [6.812, 6.294, 11.887], [8.22, 1.76, 19.117], [5.046, 3.834, 17.803], [4.322, 4.389, 16.107], [8.454, 8.71, 12.378], [0.356, 2.272, 15.297], [5.244, 5.701, 19.264], [2.7, 2.26, 18.502], [2.378, 8.619, 17.546]]}, "structure_after_r2SCAN": {"cell_angstrom": [10.5, 10.5, 29.0], "elements": "Si O O O O O O O O O Si Si O Si O O O O O Si O O Si Si Si O O Si O O O O O Si Si Si Si O O O Si O Si O O Si O Si O O O O O O O Si Si O O Si O Si Si O O Si O O O O O Si Hf Hf O Hf Hf O O O Hf O Hf O O O O O O O O O O O Hf Hf O O O O O O O O O O O Hf O O O Hf O Hf Hf O Hf O O Hf O Hf Hf O O Hf O O Hf O O Hf Hf O Hf O O O Hf O Hf O O Hf Sm O O O O Ga Sm O Sm O Sm O O O Ga Sm O Sm O O", "tags": "01001000000011111010000110011010001111010101011010101011001001100001111011121212221222222221112211222112122112121211121212221112211121211112122111111111111111111111", "positions_angstrom": [[1.001, 0.464, 6.29], [0.681, 9.635, 10.2], [0.733, 9.462, 5.663], [10.414, 1.648, 5.948], [2.512, 9.319, 12.006], [9.079, 9.995, 8.627], [3.467, 5.588, 7.502], [7.79, 6.24, 5.302], [2.524, 7.428, 5.677], [0.857, 7.606, 7.615], [3.625, 1.691, 6.754], [9.263, 5.832, 5.885], [8.083, 2.375, 14.765], [4.138, 9.364, 11.793], [7.318, 3.624, 12.253], [9.245, 5.52, 11.902], [4.858, 4.954, 11.028], [1.061, 4.887, 7.852], [10.353, 9.656, 12.644], [0.24, 6.236, 8.245], [2.949, 3.075, 7.24], [9.174, 3.035, 7.982], [0.988, 7.881, 6.012], [7.771, 5.01, 11.439], [0.268, 5.38, 11.24], [4.939, 6.402, 5.354], [7.831, 2.153, 5.924], [0.312, 2.24, 11.24], [0.162, 6.24, 9.864], [4.55, 7.909, 7.434], [4.87, 2.231, 9.986], [6.599, 3.22, 7.982], [0.977, 0.293, 7.896], [2.572, 4.368, 8.115], [7.964, 2.086, 11.712], [10.483, 0.11, 9.122], [1.039, 6.566, 13.834], [7.62, 9.02, 10.463], [10.41, 6.859, 5.292], [4.629, 7.749, 11.926], [3.802, 6.824, 6.469], [7.856, 2.254, 10.118], [9.294, 2.764, 6.358], [7.863, 4.756, 9.843], [5.089, 1.95, 6.086], [5.334, 6.506, 11.133], [2.929, 4.045, 9.644], [7.906, 3.385, 8.959], [0.652, 3.822, 11.065], [3.947, 0.714, 7.987], [1.401, 1.187, 11.889], [9.305, 6.053, 7.509], [10.444, 1.58, 9.823], [6.349, 5.993, 7.464], [9.505, 2.233, 12.178], [4.054, 3.503, 10.712], [7.565, 9.588, 8.958], [6.233, 4.165, 5.527], [10.102, 7.346, 13.987], [6.339, 5.727, 5.857], [6.504, 0.295, 8.732], [4.977, 0.715, 9.284], [1.09, 10.018, 11.732], [2.498, 0.951, 5.842], [7.126, 8.416, 7.939], [6.422, 2.822, 6.395], [9.533, 4.225, 5.632], [1.22, 6.183, 12.245], [5.572, 7.073, 9.682], [3.502, 3.015, 12.105], [4.488, 10.041, 10.331], [5.906, 7.376, 8.169], [1.835, 4.824, 19.27], [8.816, 3.289, 19.134], [7.971, 6.591, 15.967], [8.965, 6.618, 22.99], [5.76, 8.671, 19.35], [1.961, 7.873, 21.405], [3.702, 9.074, 19.739], [1.964, -0.102, 21.6], [3.714, 9.285, 21.889], [5.464, 7.873, 21.407], [9.131, 8.162, 15.703], [0.217, 5.469, 23.413], [3.714, 2.662, 23.36], [8.964, 5.146, 21.604], [0.214, 7.908, 23.362], [5.462, 2.622, 21.404], [7.21, 2.661, 23.36], [7.213, 7.911, 23.365], [3.715, 0.222, 23.414], [10.718, 7.109, 16.532], [5.31, 0.163, 18.347], [8.874, 5.296, 18.391], [3.714, 4.033, 21.889], [0.214, 9.283, 21.892], [5.322, 7.861, 17.627], [5.144, 9.258, 15.498], [0.214, 2.66, 23.358], [7.213, 0.221, 23.418], [1.964, 2.623, 21.404], [7.513, 9.441, 19.793], [3.04, 3.052, 15.601], [3.715, 5.471, 23.416], [3.145, 6.382, 19.117], [8.963, 7.873, 21.407], [5.466, -0.103, 21.6], [9.505, 1.512, 15.884], [7.227, 0.882, 12.361], [5.463, 5.147, 21.6], [1.5, 4.701, 17.352], [7.213, 9.284, 21.894], [10.711, 0.697, 17.5], [1.965, 6.618, 22.987], [4.896, 2.147, 19.045], [0.191, 3.782, 19.806], [9.292, -0.283, 18.656], [8.963, -0.103, 21.604], [7.556, 8.47, 14.124], [5.464, 1.368, 22.987], [0.562, 6.528, 19.464], [8.964, 1.369, 22.989], [5.463, 6.618, 22.99], [7.212, 5.472, 23.414], [4.149, 5.702, 16.477], [4.058, 9.642, 17.04], [8.889, 8.389, 17.835], [0.214, 0.221, 23.414], [1.965, 1.37, 22.987], [8.623, 10.196, 15.909], [0.236, 9.254, 19.73], [1.958, 8.037, 19.288], [7.212, 4.034, 21.889], [5.314, 2.092, 14.526], [0.215, 4.034, 21.888], [3.779, 3.922, 19.74], [6.979, 3.856, 19.748], [6.913, 6.882, 19.478], [8.922, 7.016, 19.328], [1.967, 5.148, 21.597], [1.933, 1.823, 16.787], [3.71, 7.912, 23.359], [8.963, 2.622, 21.405], [2.178, 6.435, 16.317], [5.879, 7.088, 15.401], [2.931, 0.371, 15.947], [4.656, 10.298, 12.982], [2.33, 7.305, 14.492], [9.43, 3.055, 17.159], [6.65, 3.265, 14.125], [3.197, 1.583, 13.757], [5.902, 4.754, 14.798], [6.583, 0.118, 14.374], [0.997, 5.246, 14.783], [9.7, 5.05, 16.241], [6.834, 6.271, 11.858], [8.31, 1.388, 18.813], [5.368, 3.34, 17.545], [4.593, 3.92, 15.908], [8.678, 8.251, 12.228], [0.729, 1.819, 15.068], [5.317, 5.437, 18.763], [3.103, 1.742, 18.406], [2.525, 8.288, 17.311]]}, "notes_on_the_results": {"known_limit": "Where our DFT code holds a lanthanide's 4f shell in the core, it uses pslibrary's PAW files with an added f projector. That projector was set by agreement with VASP, so a repeat in VASP isn't wholly independent. "}, "run_times": ["melt and quench of 2 cells with the learned potential PET-MAD, 64 runs (164 atoms): 3,313 to 5,301 s each on 4 vCPUs (AMD EPYC, Intel Xeon).", "r²SCAN relaxation in our DFT code, 128 runs (164 atoms): 157 to 1,051 s each on 16 vCPUs (AMD EPYC, Intel Xeon).", "HSE06 single point in our DFT code, 4 runs (164 atoms): 526 to 1,251 s each on 16 vCPUs (AMD EPYC, Intel Xeon)."]}